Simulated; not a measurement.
{"formula": "La4Al2O9", "space_group": "P2_1/c", "property": "spin–orbit splittings at the band edges", "method": {"name": "r²SCAN with spin–orbit coupling", "program": "dft", "known_error": "In our tests on 11 semiconductors with no atom heavier than tellurium, r²SCAN's split-off energies were typically 5% under the measured ones (in Carrier and Wei, arXiv:cond-mat/0403409), while its gaps are usually too narrow, and its spin splittings have had only one test against measurement (Sakano et al., arXiv:1205.3005)."}, "notes": ["The bands, and so the gap, were made self-consistent with spin–orbit coupling, with no atom moved.", "The crystal has an inversion, which with time reversal keeps every level twofold, so no band's spins are split.", "Coordinates of k are in the reciprocal axes of the conventional cell.", "The remaining notes are on the crystal's structure and ground state.", "The gap in r²SCAN is typically 20 to 30% too narrow, by our tests."], "structure": {"cell": {"a": 7.946, "b": 11.087, "c": 11.449, "beta": 109.82}, "sites": [["La", "4e", 0.0246, 0.0943, 0.2922], ["La", "4e", 0.1667, 0.6256, 0.5737], ["La", "4e", 0.3369, 0.1262, 0.9173], ["La", "4e", 0.4721, 0.5811, 0.188], ["Al", "4e", 0.1503, 0.1937, 0.6229], ["Al", "4e", 0.2721, 0.6957, 0.8689], ["O", "4e", 0.0633, 0.7392, 0.8778], ["O", "4e", 0.0703, 0.0079, 0.8981], ["O", "4e", 0.1374, 0.2284, 0.4708], ["O", "4e", 0.2029, 0.0445, 0.6748], ["O", "4e", 0.2694, 0.7172, 0.2388], ["O", "4e", 0.281, 0.2156, 0.2471], ["O", "4e", 0.279, 0.5443, 0.8268], ["O", "4e", 0.4146, 0.7336, 0.0172], ["O", "4e", 0.4252, 0, 0.1064]], "relaxed_in": "r²SCAN", "starting_structure": "a calculated one from the Materials Project"}, "values": {"r²SCAN_gap_without_the_coupling_eV": 4.75, "r²SCAN_gap_with_the_coupling_eV": 4.75, "valence_top_at": "near k = (0.42, 0.25, −0.17)", "conduction_bottom_at": "Γ", "valence_spin_splitting_meV": 0, "valence_spin_splitting_coefficient_α_eV_Å": 0, "conduction_spin_splitting_meV": 0, "conduction_spin_splitting_coefficient_α_eV_Å": 0}, "ground_state": {"method": "r²SCAN", "program": "dft", "energy_above_hull_meV_per_atom": 12, "magnetic_order": "none"}, "notes_on_the_results": {"notes": ["Without the coupling, neither edge is a threefold level that lies clear of the other bands, so no split-off energy is given."]}, "run_times": {"this_property": ["r²SCAN+SOC single point with band energies (60 atoms, 12 k-points, with a search for the band edges over many further k-points): 2.2 min on 16 vCPUs (AMD EPYC)."]}}